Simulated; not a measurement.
{"formula": "AgCuMnCl6", "space_group": "C2/c", "property": "relaxed structure and formation energy", "method": {"name": "r²SCAN+U (U = 3 eV on Cu and 1.7 eV on Mn)", "program": "dft", "known_error": "On oxides, oxysalts and halides of mono- and divalent Cu in our tests, each left out of the fit of its elements' energies, it missed measured formation enthalpies by 0.02 eV per atom on average. Its competing phases and elements may have used any of our builds. Put on one zero, their energies agreed within 0.13 meV per atom in nine of ten, but about one magnetic run in fifty ended in another state."}, "notes": ["A learned potential took the relaxation's first steps, and DFT finished it. No distortion of lower symmetry was looked for, except any that an order of spins or orbitals brings, so the crystal may be unstable against one.", "The hull is built from a list of measured and predicted phases of these elements, in the same method. Most of those were relaxed by a learned potential and then loosely by DFT, which in a few left the potential's cell as it was.", "The energies of the metals with a U, and of O₂, F₂ and Cl₂, each have a shift that is fitted to measured formation enthalpies.", "A label such as Cl1 counts that element's sites, in the structure's order.", "The formation energy is relative to fcc Ag, Cu's fitted energy, Mn's fitted energy and Cl₂'s fitted energy.", "Our list of phases has no other structure of this formula, so none was compared.", "r²SCAN+U can choose the wrong magnetic order, or give one to a crystal that really has none.", "With a U, an order of the d orbitals can distort a crystal far more than it really does."], "caution": "Some of these results are doubtful; see the notes after them.", "structure": {"cell": {"a": 6.656, "b": 10.228, "c": 11.779, "beta": 91.37}, "sites": [["Ag", "4a", 0, 0, 0], ["Cu", "4e", 0, 0.3259, 0.25], ["Mn", "4e", 0, 0.665, 0.25], ["Cl", "8f", 0.124, 0.4927, 0.3662], ["Cl", "8f", 0.144, 0.1805, 0.8719], ["Cl", "8f", 0.1603, 0.1732, 0.3618]], "relaxed_in": "r²SCAN+U (U = 3 eV on Cu and 1.7 eV on Mn)", "before_relaxation": {"source": "a calculated one from the Alexandria database", "space_group": "P-31c", "cell": {"a": 6.235, "c": 11.792}, "sites": [["Ag", "2b", 0, 0, 0], ["Cu", "2c", "1/3", "2/3", 0.25], ["Mn", "2d", "2/3", "1/3", 0.25], ["Cl", "12i", 0.0123, 0.3633, 0.636]]}}, "values": {"formation_energy_eV_per_atom": -0.938, "energy_above_hull_meV_per_atom": 29, "band_gap_eV": 0.0, "states_at_fermi_level_per_eV_per_atom": 0.11, "unenhanced_sommerfeld_coefficient_mJ_per_K2_per_mol_of_atoms": 0.25, "density_g_per_cm3": 3.64, "volume_Å3_per_atom": 22.27, "magnetic_order": "ferromagnetic", "kind_of_order_is_decided_in_this_method": false, "net_moment_μB_per_formula_unit": 5.0, "dimensions_of_bonding": 3, "is_polar": false, "nearest_neighbours_Å": {"Cu–Cl": 2.29, "Mn–Cl": 2.33, "Ag–Cl": 2.58}, "neighbours": {"Ag": "6 Cl (2 at 2.58, 2 at 2.65 and 2 at 2.93 Å) [AgCl₆ octahedron, uneven bonds]", "Cu": "6 Cl (2 at 2.29, 2 at 2.33 and 2 at 2.80 Å) [CuCl₆ octahedron, uneven bonds, angles 84 to 94°]", "Mn": "6 Cl (2 at 2.33, 2 at 2.37 and 2 at 2.65 Å) [MnCl₆ octahedron, uneven bonds, angles 84 to 94°]", "Cl1": "1 Cu at 2.33 Å, 1 Mn at 2.37 Å (Cu–Cl–Mn 95°) and 1 Ag at 2.93 Å", "Cl2": "1 Mn at 2.33 Å, 1 Ag at 2.58 Å and 1 Cu at 2.80 Å", "Cl3": "1 Cu at 2.29 Å, 1 Mn at 2.65 Å and 1 Ag at 2.65 Å"}, "shortest_distances_of_other_pairs_Å": {"Cu–Mn": 3.47}, "lowest_mixture_of_other_formulas": [{"formula": "CuCl2", "space_group": "C2/m", "share_of_atoms": 0.333, "formation_energy_eV_per_atom": -0.75, "structure_is_from": "the Materials Project"}, {"formula": "Ag3Cl5", "space_group": "C2/m", "share_of_atoms": 0.296, "formation_energy_eV_per_atom": -0.569, "structure_is_by_analogy": true}, {"formula": "MnCl2", "space_group": "R-3m", "share_of_atoms": 0.222, "formation_energy_eV_per_atom": -1.637, "structure_is_from": "the Materials Project"}, {"formula": "MnCl3", "space_group": "P-1", "share_of_atoms": 0.148, "formation_energy_eV_per_atom": -1.249, "structure_is_by_analogy": true}], "energy_above_that_mixture_meV_per_atom": 29}, "notes_on_the_results": {"notes": ["The states at the Fermi level are averaged over about 0.1 eV. Its bands overlap so little that this average may be what gives it most of them, so they and the Sommerfeld coefficient are only rough.", "The crystal's relaxation began in space group P-31c with 18 atoms in the primitive cell, and didn't keep that symmetry.", "Through its 6 Cl, Ag shares corners with 6 Cu and 6 Mn. Through its 6 Cl, Cu shares edges with 3 Mn, and corners with 6 Ag. Through its 6 Cl, Mn shares edges with 3 Cu, and corners with 6 Ag.", "The magnetic order is undecided, since the lowest states are too close to rank with confidence.", "Occupations of the d shells' natural orbitals, out of 1 for each spin, with U = 3 eV on Cu and 1.7 eV on Mn: Cu, majority 1.00 × 3, 0.99 × 2 and minority 1.00 × 3, 0.99, 0.47; Mn, majority 1.00 × 3, 0.99, 0.73 and minority 0.20, 0.12, 0.06, 0.04 × 2.", "The electrons with a U may settle in several states, and this is the lowest that a search found in this cell. The orbitals with a U have less symmetry than the starting structure, and the atoms were free to follow.", "It has no gap, as the valence and conduction bands overlap, by at least 0.13 eV.", "The crystal comes out as a metal with its U, which suits insulators: a U favours moments, and an order of charges or orbitals that would open a gap can be missed."]}, "run_times": {"relaxation_and_ground_state": ["The learned potential PET-OMat, first guess at the structure, which DFT may not use (18 atoms): 7 s on 4 vCPUs (AMD EPYC).", "r²SCAN+U single point, 5 runs (18 atoms, 32 k-points, spin-polarised): 75 s to 4.7 min each on 4 vCPUs (Intel Xeon), summing to 14 min.", "r²SCAN+U search for the lowest filling of the orbitals, 3 runs (18 atoms, 12 k-points, spin-polarised, light settings): 31 s to 6.2 min each on 4 vCPUs (Intel Xeon), summing to 8.3 min.", "r²SCAN+U single point, 5 runs (18 atoms, spin-polarised): from 17 s (24 k-points) to 42 s (32 k-points) on 4 vCPUs (Intel Xeon), summing to 2.1 min.", "r²SCAN+U single point, 19 runs (spin-polarised): from 14 s (18 atoms, 108 k-points, light settings) to 96 s (36 atoms, 54 k-points, light settings) on 16 vCPUs, summing to 14 min.", "r²SCAN+U relaxation, 4 runs (18 atoms, spin-polarised): from 55 s (48 k-points, 6 steps) to 1.9 min (256 k-points, 6 steps) on 16 vCPUs (Intel Xeon), summing to 5.7 min.", "r²SCAN+U single point with band energies, 4 runs (18 atoms, 256 k-points, spin-polarised): from 65 s (bands at 17 k-points) to 91 s (bands at 204 k-points) on 16 vCPUs (Intel Xeon), summing to 5.1 min.", "Together these used 8.3 vCPU-hours."]}}